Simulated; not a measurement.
{"formula": "La10MgGa9O30", "space_group": "P-1", "property": "electric field gradients and quadrupole couplings", "method": {"name": "r²SCAN", "program": "dft", "known_error": "In our tests on 74 crystals, 83 quadrupole couplings of various elements lay typically 10% from the measured ones, and within 25% four times in five, though small ones can be far off."}, "notes": ["The gradients are for atoms at rest. Vzz is the tensor's principal value of largest size. A coupling is the size of eQVzz/h, for the isotope's tabulated quadrupole moment Q (Stone, IAEA, INDC(NDS)-0833, 2021). A site's number counts its element's sites in the structure's order."], "caution": "Some of these results are doubtful; see the notes after them.", "values": {"sites": {"La1": {"Vzz_1e21_V_per_m2": 9.0, "asymmetry": 0.09, "isotope": "139La", "quadrupole_coupling_size_MHz": 44.8, "highest_NQR_line_MHz": 9.6}, "La2": {"Vzz_1e21_V_per_m2": 8.73, "asymmetry": 0.14, "isotope": "139La", "quadrupole_coupling_size_MHz": 43.5, "highest_NQR_line_MHz": 9.3}, "La3": {"Vzz_1e21_V_per_m2": 8.44, "asymmetry": 0.1, "isotope": "139La", "quadrupole_coupling_size_MHz": 42.0, "highest_NQR_line_MHz": 9.0}, "La4": {"Vzz_1e21_V_per_m2": 8.74, "asymmetry": 0.03, "isotope": "139La", "quadrupole_coupling_size_MHz": 43.5, "highest_NQR_line_MHz": 9.33}, "La5": {"Vzz_1e21_V_per_m2": 8.49, "asymmetry": 0.1, "isotope": "139La", "quadrupole_coupling_size_MHz": 42.3, "highest_NQR_line_MHz": 9.05}, "Mg": {"Vzz_1e21_V_per_m2": 0.37, "asymmetry": 0.11, "isotope": "25Mg", "quadrupole_coupling_size_MHz": 1.76, "highest_NQR_line_MHz": 0.526}, "Ga1": {"Vzz_1e21_V_per_m2": -5.48, "asymmetry": 0.16, "Vzz_axis": "towards a neighbouring O", "isotope": "69Ga", "quadrupole_coupling_size_MHz": 22.7, "highest_NQR_line_MHz": 11.4}, "Ga2": {"Vzz_1e21_V_per_m2": -2.8, "asymmetry": 0.3, "Vzz_axis": "towards a neighbouring O", "isotope": "69Ga", "quadrupole_coupling_size_MHz": 11.6, "highest_NQR_line_MHz": 5.87}, "Ga3": {"Vzz_1e21_V_per_m2": 0.83, "asymmetry": 0.48, "Vzz_axis": "at 70° to its shortest bond (to O)", "isotope": "69Ga", "quadrupole_coupling_size_MHz": 3.42, "highest_NQR_line_MHz": 1.78}, "Ga4": {"Vzz_1e21_V_per_m2": -2.83, "asymmetry": 0.31, "Vzz_axis": "towards a neighbouring O", "isotope": "69Ga", "quadrupole_coupling_size_MHz": 11.7, "highest_NQR_line_MHz": 5.94}, "Ga5": {"Vzz_1e21_V_per_m2": 0.92, "asymmetry": 0.33, "Vzz_axis": "at 61° to its shortest bond (to O)", "isotope": "69Ga", "quadrupole_coupling_size_MHz": 3.8, "highest_NQR_line_MHz": 1.93}, "O1": {"Vzz_1e21_V_per_m2": 2.33, "asymmetry": 0.9, "isotope": "17O", "quadrupole_coupling_size_MHz": 1.44, "highest_NQR_line_MHz": 0.387}, "O2": {"Vzz_1e21_V_per_m2": 5.15, "asymmetry": 0.27, "isotope": "17O", "quadrupole_coupling_size_MHz": 3.19, "highest_NQR_line_MHz": 0.942}, "O3": {"Vzz_1e21_V_per_m2": 5.17, "asymmetry": 0.25, "isotope": "17O", "quadrupole_coupling_size_MHz": 3.2, "highest_NQR_line_MHz": 0.949}, "O4": {"Vzz_1e21_V_per_m2": 5.12, "asymmetry": 0.31, "isotope": "17O", "quadrupole_coupling_size_MHz": 3.17, "highest_NQR_line_MHz": 0.934}, "O5": {"Vzz_1e21_V_per_m2": 5.09, "asymmetry": 0.22, "isotope": "17O", "quadrupole_coupling_size_MHz": 3.15, "highest_NQR_line_MHz": 0.936}, "O6": {"Vzz_1e21_V_per_m2": 2.37, "asymmetry": 0.94, "isotope": "17O", "quadrupole_coupling_size_MHz": 1.47, "highest_NQR_line_MHz": 0.392}, "O7": {"Vzz_1e21_V_per_m2": 5.34, "asymmetry": 0.23, "isotope": "17O", "quadrupole_coupling_size_MHz": 3.31, "highest_NQR_line_MHz": 0.982}, "O8": {"Vzz_1e21_V_per_m2": 5.12, "asymmetry": 0.28, "isotope": "17O", "quadrupole_coupling_size_MHz": 3.17, "highest_NQR_line_MHz": 0.937}, "O9": {"Vzz_1e21_V_per_m2": 2.67, "asymmetry": 0.8, "isotope": "17O", "quadrupole_coupling_size_MHz": 1.65, "highest_NQR_line_MHz": 0.451}, "O10": {"Vzz_1e21_V_per_m2": 5.03, "asymmetry": 0.21, "isotope": "17O", "quadrupole_coupling_size_MHz": 3.11, "highest_NQR_line_MHz": 0.926}, "O11": {"Vzz_1e21_V_per_m2": 5.03, "asymmetry": 0.27, "isotope": "17O", "quadrupole_coupling_size_MHz": 3.11, "highest_NQR_line_MHz": 0.92}, "O12": {"Vzz_1e21_V_per_m2": 4.89, "asymmetry": 0.23, "isotope": "17O", "quadrupole_coupling_size_MHz": 3.03, "highest_NQR_line_MHz": 0.899}, "O13": {"Vzz_1e21_V_per_m2": 5.13, "asymmetry": 0.27, "isotope": "17O", "quadrupole_coupling_size_MHz": 3.17, "highest_NQR_line_MHz": 0.939}, "O14": {"Vzz_1e21_V_per_m2": 5.41, "asymmetry": 0.18, "isotope": "17O", "quadrupole_coupling_size_MHz": 3.35, "highest_NQR_line_MHz": 0.998}, "O15": {"Vzz_1e21_V_per_m2": 5.08, "asymmetry": 0.23, "isotope": "17O", "quadrupole_coupling_size_MHz": 3.14, "highest_NQR_line_MHz": 0.933}}}, "structure": {"cell": {"a": 7.797, "b": 9.446, "c": 9.569, "alpha": 81.19, "beta": 66.29, "gamma": 66.62}, "sites": [["La", "2i", 0.0489, 0.2982, 0.0994], ["La", "2i", 0.1502, 0.9007, 0.2976], ["La", "2i", 0.2501, 0.5, 0.5002], ["La", "2i", 0.3454, 0.0993, 0.7026], ["La", "2i", 0.4463, 0.7026, 0.9008], ["Mg", "1a", 0, 0, 0], ["Ga", "1d", 0.5, 0, 0], ["Ga", "2i", 0.1005, 0.599, 0.2004], ["Ga", "2i", 0.1999, 0.2004, 0.4003], ["Ga", "2i", 0.3012, 0.8001, 0.5989], ["Ga", "2i", 0.3999, 0.4001, 0.7996], ["O", "2i", -0.0035, 0.1932, 0.8722], ["O", "2i", 0.013, 0.3274, 0.5857], ["O", "2i", 0.037, 0.7872, 0.6374], ["O", "2i", 0.1612, 0.4158, 0.7629], ["O", "2i", 0.199, 0.0134, 0.5249], ["O", "2i", 0.1922, 0.8737, 0.806], ["O", "2i", 0.2017, 0.3873, 0.2735], ["O", "2i", 0.2143, 0.5252, 0.9866], ["O", "2i", 0.2458, 0.9861, 0.0367], ["O", "2i", 0.363, 0.6127, 0.1636], ["O", "2i", 0.3972, 0.2136, 0.923], ["O", "2i", 0.3879, 0.0767, 0.2138], ["O", "2i", 0.4007, 0.5862, 0.6735], ["O", "2i", 0.4117, 0.7256, 0.3877], ["O", "2i", 0.434, 0.1895, 0.4408]], "relaxed_in": "r²SCAN", "starting_structure": "a calculated one from the Materials Project"}, "ground_state": {"method": "r²SCAN", "program": "dft", "energy_above_hull_meV_per_atom": 19, "magnetic_order": "none"}, "notes_on_the_results": {"notes": ["By Löwdin's projections, Ga1's p orbital along the axis of Vzz holds 0.48 electrons, and the two across it 0.46 each on average; Ga2's p orbital along the axis of Vzz holds 0.47 electrons, and the two across it 0.47 each on average; Ga4's p orbital along the axis of Vzz holds 0.47 electrons, and the two across it 0.47 each on average. These counts move charge from anions to cations, so they compare only between sites with like neighbours, and to about 0.03 electron. In our tests an imbalance of under 0.2 electron followed the gradient poorly.", "At La1, La2, La3, La4, La5, Mg, O1, O2, O3, O4, O5, O6, O7, O8, O9, O10, O11, O12, O13, O14 and O15, a coarser mesh of k-points may change the gradient by up to a quarter, or by 0.04 × 10²¹ V/m² where it is small.", "Where the asymmetry is near 1, Vzz's sign and axis say little.", "The remaining notes are on the crystal's structure and ground state.", "The ground state's Fermi level lies less than 0.1 eV below a gap of about 4.8 eV, with 1 hole between them for every 50 atoms. A functional without exact exchange, or a high symmetry, can spread out a carrier that the real crystal traps."]}, "run_times": {"this_property": ["r²SCAN single point with electric field gradients, 2 runs (50 atoms): 52 s (120 k-points) and 4.3 min (210 k-points) on 16 vCPUs.", "r²SCAN single point (50 atoms, 210 k-points): 5.2 min on 16 vCPUs (Intel Xeon).", "Together these used 2.8 vCPU-hours."]}}